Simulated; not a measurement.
{"formula": "TlCuPu2Se4", "space_group": "Cmcm", "property": "refractive index and optical absorption", "method": {"name": "r²SCAN+rVV10 by independent particles, moved to HSE06's gap, without excitons, local fields, phonons or spin–orbit coupling", "program": "dft", "known_error": "In our test on PbTe, whose gap spin–orbit coupling nearly closes, this method falsely made it a solar cell of 28% efficiency."}, "notes": ["Spin–orbit coupling, which is left out, splits a partly filled f shell, and may change the gap and this spectrum markedly.", "The onsets share the error of HSE06's gap. We have no test on such magnets, and in our tests on four magnetic dioxides of actinides HSE06 missed the measured gap by 0.3 eV on average.", "The remaining notes are on the crystal's structure and ground state.", "A partly filled 5f shell has several states in r²SCAN, and a calculation can end in one that is up to 0.1 eV per atom above the lowest, with another gap and another ranking of the magnetic orders.", "r²SCAN puts the filled 5f levels of plutonium too high and the empty ones too low, so the real gap may be much wider than r²SCAN's.", "The ground state's band edges weren't searched for again with spin–orbit coupling, so its gap with that may be too wide. The ground state's two gaps alone don't show whether spin–orbit coupling has inverted the bands.", "With spin–orbit coupling a gap in r²SCAN+rVV10 is usually too narrow, unless the bands are inverted, so it needn't be nearer the real one than the gap without.", "r²SCAN+rVV10 can choose the wrong magnetic order, or give one to a crystal that really has none."], "caution": "Some of these results are doubtful; see the notes after them.", "structure": {"cell": {"a": 4.137, "b": 14.379, "c": 14.234}, "sites": [["Tl", "4c", 0, 0.1107, 0.25], ["Cu", "4c", 0, 0.841, 0.25], ["Pu", "8f", 0, 0.367, 0.0612], ["Se", "4a", 0, 0, 0], ["Se", "4c", 0, 0.4359, 0.25], ["Se", "8f", 0, 0.2632, 0.6154]], "relaxed_in": "r²SCAN+rVV10", "starting_structure": "a calculated one from the Alexandria database"}, "values": {"refractive_index_at_long_wavelengths": 2.89, "electronic_permittivity": 8.36, "refractive_index_at_589_nm": 3.08, "refractive_index_at_589_nm_by_polarisation": {"along a": 3.28, "along b": 3.09, "along c": 2.98}, "birefringence_at_long_wavelengths": 0.131, "birefringence_at_589_nm": 0.302, "abbe_number": null, "onset_of_direct_absorption_at_1_per_μm_eV": 1.42, "onset_above_band_gap_eV": 0.02, "onset_of_direct_absorption_at_10_per_μm_eV": 1.63, "direct_absorption_at_589_nm_per_μm": 16, "efficiency_of_an_ideal_solar_cell_0.5_μm_thick_by_direct_absorption_percent": 32.5}, "ground_state": {"method": "r²SCAN+rVV10", "program": "dft", "energy_above_hull_meV_per_atom": 3, "magnetic_order": "antiferromagnetic"}, "notes_on_the_results": {"notes": ["Spin–orbit coupling takes much of r²SCAN+rVV10's gap, so this spectrum, which lacks it, may be far from the real one.", "Every transition is moved up by 0.95 eV, which makes the least direct gap 1.40 eV, as in HSE06. That is also its band gap.", "The transition across r²SCAN+rVV10's least direct gap is weak: its Kane energy 2|p|²/m is 0.04 eV, as a mean over polarisations (0.00 along a, 0.00 along b and 0.12 along c). The first transition at that point whose mean Kane energy is 1 eV or more lies 2.18 eV higher.", "Some polarisation reaches 1 per μm at 1.40 eV, and at 1.56 eV all of them do, a spread of 0.16 eV. By axis, it is first reached at 1.56 eV along a, 1.44 eV along b and 1.40 eV along c.", "Up to 8 eV, the mean ε₂, smoothed by 0.1 eV, has peaks of 3.2 at 1.7 eV, 3.6 at 2.1 eV and 9.6 at 5.9 eV.", "Light of 589 nm lies above the direct gap, so the index there is the real part of a complex one, which we haven't tested and which can change fast with the wavelength. The mean index doesn't rise from 656 nm to 486, where it is 2.98 and 2.86, so it has no Abbe number.", "Sunlight (AM1.5G) offers 32.9 mA/cm² above the band gap of 1.40 eV, of which a film 500 nm thick on a mirror, with no reflection at its front, absorbs 32.1. With only the radiative loss of a perfect absorber with that gap, a film's efficiency would be 32.5%. That is as uncertain as the absorption near the edge.", "The shift exceeds the gap that it corrects, so the strength of the absorption near the edge is uncertain. Where that absorption is strong, the index is uncertain too, even at long wavelengths. In a magnet one shift for all transitions is crude, and those within an ion's own shell, which colour many such crystals, are missing. With Tl and Pu, spin–orbit coupling could lower the edge by anything from almost nothing to about 1.2 eV, and no value from this spectrum is corrected for that. If p, d or f levels of Tl and Pu form a band edge, spin–orbit coupling mixes them, which can brighten a weak or forbidden transition, though not one that parity forbids, and can shrink the spread between polarisations. r²SCAN+rVV10 misplaces the f levels of Pu, so the transitions from or to them are unreliable.", "The remaining notes are on the crystal's structure and ground state.", "The ground state's moments on plutonium are the spins alone, without the orbital moments that spin–orbit coupling brings. The real moments on plutonium, and their order, may be quite different, or they may vanish."]}, "run_times": {"this_property": ["HSE06 single point with band energies, 2 runs (32 atoms, 6 k-points, bands at 7 k-points, spin-polarised): 22 to 30 min each on 32 vCPUs (Intel Xeon).", "PBEsol+U single point, 2 runs (32 atoms, 4 k-points, spin-polarised): 98 s to 3.8 min each on 4 vCPUs (Intel Xeon).", "PBEsol+U search for the lowest filling of the orbitals (32 atoms, 4 k-points, spin-polarised, light settings): 6.1 min on 16 vCPUs (Intel Xeon).", "r²SCAN+rVV10 single point with independent-particle optics, 2 runs (32 atoms, 48 k-points, spin-polarised): 6.3 min (1 k-point for the optics, 137 empty bands) and 2.2 h (248 empty bands, k·p interpolation between the k-points) on 16 vCPUs (Intel Xeon).", "Together these used 66 vCPU-hours."]}}